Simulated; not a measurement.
{"formula": "CaSe", "space_group": "Fm-3m", "property": "relaxed structure and ground state", "method": {"name": "MS2", "program": "VASP 6.6.1", "in_general": "The crystal is relaxed with density functional theory in VASP, a plane-wave PAW code, using MS2, a meta-GGA functional, with spin. DFT starts from a learned potential's guess (PET-MAD or PET-OMat) where that lies near the starting structure, and from the starting structure too where the guess goes far. A few collinear magnetic orders are tried wherever a moment survives, and the relaxation keeps the starting symmetry unless such an order lowers it. All this is at 0 K, for perfectly ordered crystals, without zero-point energy, spin–orbit coupling, a Hubbard U or long-range dispersion forces. VASP gives the energies, forces and stresses, and our own optimiser moves the atoms and the cell, with the stress corrected for the finite cutoff. In our tests, runs on one structure settled in states up to 0.17 eV per atom apart, and volumes were up to 8% too small."}, "structure": {"cell": {"a": 5.928}, "sites": [["Ca", "4a", 0, 0, 0], ["Se", "4b", 0.5, 0.5, 0.5]], "relaxed_in": "MS2", "starting_structure": "a measured one from the Crystallography Open Database", "before_relaxation": {"space_group": "Fm-3m", "cell": {"a": 5.91}, "sites": [["Ca", "4a", 0, 0, 0], ["Se", "4b", 0.5, 0.5, 0.5]]}}, "values": {"volume_Å3_per_atom": 26.04, "density_g_per_cm3": 3.8, "formation_energy_eV_per_atom": -2.156, "band_gap_eV": 2.51, "least_direct_gap_eV": 3.45, "magnetic_order": "none"}, "measured": ["Measured at an unlisted temperature: a = 5.910 Å (Wyckoff, Crystal Structures, volume 1, 1963; COD 9008607). That cell is probably in the old kX units, and so may be 0.2% too short. The relaxed volume is 0.9% larger."], "notes_on_the_results": {"notes": ["Relaxed CaSe: space group Fm-3m, 2 atoms in the primitive cell, 26.04 Å³ per atom, 3.80 g/cm³", "Neighbours: Ca has 6 Se at 2.96 Å [CaSe₆ octahedron]. Se has 6 Ca at 2.96 Å.", "Formation energy: −2.156 eV per atom, from fcc Ca (space group Fm-3m) and trigonal Se (space group P3_121).", "Magnetism: no moments survive from a start with parallel spins.", "Band gap (MS2): 2.51 eV, indirect, from Γ to X. The least direct gap is 3.45 eV, at X."]}, "run_times": {"this_calculation": ["The learned potential PET-MAD, first guess at the structure, which DFT may not use (2 atoms): 12 s on 4 vCPUs (Intel Xeon).", "VASP, MS2 single point, 2 runs (2 atoms): 13 s (5×5×5 k-mesh, spin-polarised, light settings) and 16 s (7×7×7 k-mesh) on 4 vCPUs (AMD EPYC).", "The learned potential PET-OMat, finite-difference Hessian to precondition DFT's relaxation (2 atoms): 8 s on 4 vCPUs (AMD EPYC).", "VASP, MS2 relaxation (2 atoms, 5×5×5 k-mesh, 3 steps): 32 s on 4 vCPUs (AMD EPYC).", "VASP, MS2 single point with band energies (2 atoms, 6×6×6 k-mesh, bands at 52 k-points): 42 s on 4 vCPUs (AMD EPYC).", "Together these used 8.2 vCPU-minutes."]}}